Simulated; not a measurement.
{"formula": "C16H12ClNOS", "space_group": "P-1", "property": "electric field gradients and quadrupole couplings", "method": {"name": "r²SCAN+rVV10", "program": "dft", "known_error": "In our tests on 74 crystals, 83 quadrupole couplings of various elements lay typically 10% from the measured ones, and within 25% four times in five, though small ones can be far off."}, "notes": ["The gradients are for atoms at rest. Vzz is the tensor's principal value of largest size. A coupling is the size of eQVzz/h, for the isotope's tabulated quadrupole moment Q (Stone, IAEA, INDC(NDS)-0833, 2021). A site's number counts its element's sites in the structure's order.", "Our tests had no ²H, and no ¹⁴N in a molecule. Where water or a CH₃, NH₃ or NH₄ group turns, a measured coupling is an average, and can be far smaller.", "The remaining notes are on the crystal's structure and ground state.", "In a crystal of molecules, the gap in r²SCAN+rVV10 was typically 35 to 45% narrower than by G₀W₀ in our tests."], "caution": "Some of these results are doubtful; see the notes after them.", "values": {"sites": {"C1": {"Vzz_1e21_V_per_m2": 2.8, "asymmetry": 0.09}, "C2": {"Vzz_1e21_V_per_m2": -2.69, "asymmetry": 0.19}, "C3": {"Vzz_1e21_V_per_m2": 2.43, "asymmetry": 0.33}, "C4": {"Vzz_1e21_V_per_m2": 2.76, "asymmetry": 0.25}, "C5": {"Vzz_1e21_V_per_m2": 3.11, "asymmetry": 0.06}, "C6": {"Vzz_1e21_V_per_m2": -2.29, "asymmetry": 0.25}, "C7": {"Vzz_1e21_V_per_m2": 2.81, "asymmetry": 0.15}, "C8": {"Vzz_1e21_V_per_m2": 2.96, "asymmetry": 0.11}, "C9": {"Vzz_1e21_V_per_m2": 3.4, "asymmetry": 0.55}, "C10": {"Vzz_1e21_V_per_m2": 2.8, "asymmetry": 0.24}, "C11": {"Vzz_1e21_V_per_m2": 2.57, "asymmetry": 0.31}, "C12": {"Vzz_1e21_V_per_m2": 1.88, "asymmetry": 0.77}, "C13": {"Vzz_1e21_V_per_m2": 2.23, "asymmetry": 0.38}, "C14": {"Vzz_1e21_V_per_m2": -3.54, "asymmetry": 0.85}, "C15": {"Vzz_1e21_V_per_m2": -2.62, "asymmetry": 0.53}, "C16": {"Vzz_1e21_V_per_m2": -1.28, "asymmetry": 0.69}, "H1": {"Vzz_1e21_V_per_m2": 2.68, "asymmetry": 0.22, "isotope": "2H", "quadrupole_coupling_size_MHz": 0.185, "highest_NQR_line_MHz": 0.149}, "H2": {"Vzz_1e21_V_per_m2": 2.88, "asymmetry": 0.07, "isotope": "2H", "quadrupole_coupling_size_MHz": 0.199, "highest_NQR_line_MHz": 0.153}, "H3": {"Vzz_1e21_V_per_m2": 2.91, "asymmetry": 0.07, "isotope": "2H", "quadrupole_coupling_size_MHz": 0.201, "highest_NQR_line_MHz": 0.154}, "H4": {"Vzz_1e21_V_per_m2": 2.89, "asymmetry": 0.07, "isotope": "2H", "quadrupole_coupling_size_MHz": 0.2, "highest_NQR_line_MHz": 0.153}, "H5": {"Vzz_1e21_V_per_m2": 2.86, "asymmetry": 0.08, "isotope": "2H", "quadrupole_coupling_size_MHz": 0.197, "highest_NQR_line_MHz": 0.152}, "H6": {"Vzz_1e21_V_per_m2": 2.9, "asymmetry": 0.07, "isotope": "2H", "quadrupole_coupling_size_MHz": 0.2, "highest_NQR_line_MHz": 0.154}, "H7": {"Vzz_1e21_V_per_m2": 2.87, "asymmetry": 0.06, "isotope": "2H", "quadrupole_coupling_size_MHz": 0.199, "highest_NQR_line_MHz": 0.152}, "H8": {"Vzz_1e21_V_per_m2": 2.87, "asymmetry": 0.08, "isotope": "2H", "quadrupole_coupling_size_MHz": 0.199, "highest_NQR_line_MHz": 0.153}, "H9": {"Vzz_1e21_V_per_m2": 2.79, "asymmetry": 0.07, "isotope": "2H", "quadrupole_coupling_size_MHz": 0.193, "highest_NQR_line_MHz": 0.148}, "H10": {"Vzz_1e21_V_per_m2": 2.81, "asymmetry": 0.03, "isotope": "2H", "quadrupole_coupling_size_MHz": 0.194, "highest_NQR_line_MHz": 0.147}, "H11": {"Vzz_1e21_V_per_m2": 2.75, "asymmetry": 0.04, "isotope": "2H", "quadrupole_coupling_size_MHz": 0.19, "highest_NQR_line_MHz": 0.144}, "H12": {"Vzz_1e21_V_per_m2": 2.8, "asymmetry": 0.08, "isotope": "2H", "quadrupole_coupling_size_MHz": 0.194, "highest_NQR_line_MHz": 0.149}, "O": {"Vzz_1e21_V_per_m2": -13.9, "asymmetry": 0.4, "isotope": "17O", "quadrupole_coupling_size_MHz": 8.63, "highest_NQR_line_MHz": 2.52}, "N": {"Vzz_1e21_V_per_m2": -6.76, "asymmetry": 0.48, "isotope": "14N", "quadrupole_coupling_size_MHz": 3.34, "highest_NQR_line_MHz": 2.91}, "S": {"Vzz_1e21_V_per_m2": -24.5, "asymmetry": 0.71, "isotope": "33S", "quadrupole_coupling_size_MHz": 41.1, "highest_NQR_line_MHz": 22.2}, "Cl": {"Vzz_1e21_V_per_m2": 34.3, "asymmetry": 0.14, "Vzz_axis": "towards a neighbouring C", "isotope": "35Cl", "quadrupole_coupling_size_MHz": 67.7, "highest_NQR_line_MHz": 33.9}}}, "structure": {"cell": {"a": 8.363, "b": 8.32, "c": 9.99, "alpha": 102.09, "beta": 95.08, "gamma": 90.2}, "sites": [["C", "2i", 0.0471, 0.1875, 0.4317], ["C", "2i", 0.0434, 0.6439, 0.3152], ["C", "2i", 0.1012, 0.2728, 0.677], ["C", "2i", 0.0969, 0.7299, 0.5614], ["C", "2i", 0.146, 0.1889, 0.5513], ["C", "2i", 0.142, 0.6445, 0.4354], ["C", "2i", 0.2019, 0.9866, 0.9154], ["C", "2i", 0.193, 0.1313, 0.0132], ["C", "2i", 0.2129, 0.5666, 0.1194], ["C", "2i", 0.2935, 0.8587, 0.947], ["C", "2i", 0.2794, 0.1493, 0.1409], ["C", "2i", 0.3669, 0.6372, 0.1932], ["C", "2i", 0.3777, 0.8706, 0.076], ["C", "2i", 0.3696, 0.0192, 0.1706], ["C", "2i", 0.4232, 0.6182, 0.319], ["C", "2i", 0.4664, 0.7252, 0.1104], ["H", "2i", 0.0212, 0.4804, 0.8826], ["H", "2i", 0.0822, 0.1219, 0.3336], ["H", "2i", 0.1377, 0.9743, 0.8146], ["H", "2i", 0.1209, 0.2318, -0.0094], ["H", "2i", 0.177, 0.2755, 0.7713], ["H", "2i", 0.1761, 0.7296, 0.6532], ["H", "2i", 0.2575, 0.1229, 0.5466], ["H", "2i", 0.3011, 0.7448, 0.8719], ["H", "2i", 0.2765, 0.2622, 0.2179], ["H", "2i", 0.4194, 0.2352, 0.8305], ["H", "2i", 0.4915, 0.6418, 0.0152], ["H", "2i", 0.4544, 0.3423, 0.6421], ["O", "2i", 0.207, 0.5146, 0.9932], ["N", "2i", 0.0791, 0.5561, 0.1852], ["S", "2i", 0.3206, 0.5309, 0.4328], ["Cl", "2i", 0.4776, 0.0479, 0.332]], "relaxed_in": "r²SCAN+rVV10", "starting_structure": "a measured one from the Crystallography Open Database"}, "ground_state": {"method": "r²SCAN+rVV10", "program": "dft", "energy_above_hull_meV_per_atom": 241, "magnetic_order": "none"}, "notes_on_the_results": {"notes": ["By Löwdin's projections, Cl's p orbital along the axis of Vzz holds 1.29 electrons, and the two across it 1.94 each on average. These counts move charge from anions to cations, so they compare only between sites with like neighbours, and to about 0.03 electron. In our tests such counts followed large changes of a gradient, but not always those of about 10%.", "Where the asymmetry is near 1, Vzz's sign and axis say little.", "The remaining notes are on the crystal's structure and ground state.", "Its volume ends 7% smaller than in the measured structure from which it began. The calculation leaves out thermal and zero-point expansion."]}, "run_times": {"this_property": ["r²SCAN+rVV10 single point with electric field gradients (64 atoms, 72 k-points): 36 s on 16 vCPUs (Intel Xeon).", "r²SCAN+rVV10 single point (64 atoms, 72 k-points): 63 s on 16 vCPUs (AMD EPYC).", "Together these used 26 vCPU-minutes."]}}